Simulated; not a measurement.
{"material": "amorphous SiO₂/largely crystalline HfO₂ with an oxide layer of 75% Be and 25% Ga", "family": "dipole layers between amorphous silica and largely crystalline hafnia", "design": {"dopant": "Ga", "codopant": "Be", "share": 75}, "added_cations_1e14_per_cm2": {"Be": 5.44, "Ga": 1.81}, "method": "Learned potentials made this structure. NEP89 quenched the two films, and PET-MAD relaxed them, and then, with every mass set to 25 u, melted the middle of the stack at 5000 K, held it at 3200 K for 4.5 ps, cooled it to 1400 K in 9 ps and then to 100 K, and relaxed it. r²SCAN at 500 eV (PAW, Γ point, dipole correction) then relaxed it for up to 12 steps, towards 0.12 eV/Å. Atoms tagged 0 stayed where the potentials put them, and those tagged 2 moved as one body. The undoped stacks' and crystalline oxides' values were calculated beforehand in the DFT code, with the same PAW files. A threshold shift is the vacuum step of a blank, which is the same stack with a layer of HfO₂, less this stack's.", "check_against_measurements": "This method missed its check: for six elements, differences between mean shifts were 0.32 V off, where 0.25 was allowed and predicting no change gives 0.44. That supports a large change's direction, and not its size. The other quantities are unchecked. No measured shift was compared for Be. No measured shift was compared for Ga.", "limits": "There is no silicon channel, gate metal or fixed charge, and the layer was put at the interface by hand. The potentials have no explicit long-range electrostatics. PET-MAD's energies favour large dipoles more than r²SCAN's do, so it probably exaggerates differences between layers. The slab's free faces can set its gap. The melt's height is fixed by an assumed volume for each oxide, which the added thickness mostly repeats.", "note": "This is one small glass. Its step scatters from glass to glass by 0.6 to 1.2 V, depending on the layer, so only the mean of many is a prediction. A state's shares are as the DFT code divides it among the atoms, and another division would give other shares.", "zero_of_the_shifts": "The blank only adds HfO₂ to HfO₂, which should shift nothing, yet its vacuum step lies 0.26 ± 0.05 V from that of the stack with no layer, for an unknown cause. So the zero of these shifts is unsure by about that much, and those from the blank were mostly more negative than the measured ones.", "threshold_shift_of_all_cells_V": {"mean": 0.144, "standard_error": 0.078, "cells": 127, "mean_from_the_stack_with_no_layer": 0.412}, "r2SCAN": {"vacuum_step_hafnia_less_silica_eV": -1.378, "slab_gap_eV": 4.138, "highest_filled_state_shares": {"O": 0.93, "Si": 0.0, "Hf": 0.07, "Ga": 0.0, "Be": 0.0}, "lowest_empty_state_shares": {"O": 0.51, "Si": 0.01, "Hf": 0.42, "Ga": 0.05, "Be": 0.01}, "threshold_shift_V": 0.287, "largest_force_left_eV_per_angstrom": 0.078, "dopants": {"Be": {"effective_coordination_number": 3.07, "oxygen_bond_angstrom": 1.573, "share_of_its_oxygens_on_Si": 0.73, "share_of_its_oxygens_on_Hf": 0.33}, "Ga": {"effective_coordination_number": 3.91, "oxygen_bond_angstrom": 1.852, "share_of_its_oxygens_on_Si": 0.12, "share_of_its_oxygens_on_Hf": 0.88}}, "Si_O_Si_bridges": 39, "oxygens_on_one_Si": 18, "O_O_bonds": 0}, "structure_from_the_learned_potentials": {"cell_angstrom": [10.5, 10.5, 28.0], "elements": "O O O Si O O Si Si O O O O O O Si O O Si Si O O O Si O O Si Si Si Si O O O Si Si O O O O O O O O O Si O Si O O O O O O Si Si Si O Si O Si O Si O O Si O Si Si O O O O O O O Hf Hf O O O Hf O O O Hf O Hf Hf O O O O Hf O Hf O O Hf O Hf O Hf O O Hf O Hf O O O O O O Hf O O O O Hf Hf Hf O O O O O Hf O Hf O O O Hf Hf Hf O O Hf O Hf O O O O O Ga Ga Be O Be O O Be O O Be O O O Be O Be", "tags": "01010100010011000111100111110000001010000111001100110011100000001111001121211112211112222111111121111222212212222111221122211112121121122122112111111111111111111", "positions_angstrom": [[1.491, 1.993, 8.823], [2.657, 4.774, 13.154], [9.067, 2.102, 5.317], [2.994, 8.534, 11.932], [9.126, 8.83, 7.475], [7.049, 10.304, 18.258], [10.117, 4.784, 8.199], [3.852, 3.66, 6.486], [1.049, 8.034, 7.542], [5.658, 8.068, 9.877], [8.272, 7.332, 5.475], [5.706, 0.946, 8.044], [7.152, 2.36, 9.572], [0.194, 10.182, 9.034], [5.2, 6.271, 7.101], [8.322, 10.027, 5.28], [3.523, 3.583, 8.046], [0.579, 1.051, 9.726], [1.122, 0.181, 15.257], [0.516, 3.691, 12.019], [8.291, 8.719, 13.497], [2.605, 4.09, 5.574], [10.39, 8.672, 8.478], [1.521, 0.614, 11.06], [7.675, 6.251, 13.747], [6.939, 3.45, 10.785], [9.039, 10.141, 13.627], [9.854, 3.481, 10.929], [1.323, 4.971, 5.948], [8.034, 4.657, 5.671], [4.728, 7.453, 6.095], [4.507, 6.543, 8.548], [7.152, 0.854, 8.795], [3.943, 8.838, 6.391], [2.514, 4.018, 10.427], [4.949, 4.838, 6.396], [10.087, 4.743, 9.818], [9.481, 3.463, 7.495], [6.614, 1.457, 5.598], [8.233, 0.871, 7.576], [0.058, 4.29, 5.209], [7.343, 10.144, 9.819], [0.997, 1.77, 15.543], [4.174, 7.971, 9.199], [1.112, 4.947, 7.577], [1.286, 8.006, 5.929], [9.904, 2.019, 10.238], [3.692, 1.701, 10.076], [4.82, 10.1, 5.964], [6.773, 6.34, 7.362], [8.41, 3.727, 11.509], [10.17, 7.682, 9.688], [9.26, 3.594, 5.878], [5.319, 1.043, 6.454], [2.826, 2.872, 9.309], [3.136, 7.943, 10.42], [3.154, 0.991, 11.432], [9.29, 6.03, 7.56], [9.034, 8.709, 5.85], [0.013, 8.662, 5.201], [8.076, 6.075, 6.478], [2.578, 8.879, 5.541], [1.52, 6.485, 5.452], [8.101, 0.973, 5.954], [3.498, 7.584, 13.136], [1.828, 4.652, 11.771], [8.227, 7.316, 12.692], [9.841, 0.037, 12.313], [3.565, 8.89, 7.97], [4.25, 2.17, 6.058], [3.717, 10.014, 11.805], [6.226, 2.669, 12.02], [6.86, 5.429, 22.093], [2.106, 7.362, 16.46], [4.148, 5.666, 22.192], [5.834, 10.461, 16.548], [1.295, 9.697, 16.545], [3.282, 9.519, 20.04], [1.965, 4.021, 18.645], [4.264, 1.763, 22.232], [8.172, 0.314, 22.234], [10.27, 9.805, 14.752], [4.313, 5.902, 15.749], [2.788, 8.992, 18.109], [7.442, 3.978, 18.945], [6.929, 7.356, 21.406], [1.366, 3.622, 20.623], [5.226, 7.379, 22.625], [10.446, 3.546, 22.212], [9.448, 6.195, 16.353], [7.426, 7.175, 18.114], [1.166, 3.242, 16.936], [7.306, 7.51, 11.344], [5.773, 6.932, 16.88], [8.188, 1.484, 19.89], [0.862, 7.039, 14.184], [9.522, 9.136, 22.028], [5.169, 3.334, 14.547], [2.92, 5.767, 17.722], [1.906, 7.039, 18.995], [5.306, 3.682, 16.513], [7.988, 8.114, 22.799], [8.275, 6.239, 20.261], [9.138, 5.166, 21.786], [5.655, 2.013, 20.799], [3.597, 1.771, 14.567], [2.678, 2.173, 21.15], [4.858, 5.453, 20.378], [1.762, 4.884, 16.119], [2.294, 5.079, 21.629], [2.942, 0.055, 22.392], [8.447, 9.07, 20.317], [6.35, 3.935, 20.644], [9.692, 3.667, 17.571], [4.618, 4.747, 17.991], [0.312, 1.934, 20.106], [10.221, 6.826, 22.272], [4.137, 8.993, 21.862], [0.219, 7.796, 15.966], [6.822, 2.328, 13.858], [4.595, 3.713, 22.707], [5.456, 0.074, 22.352], [7.983, 3.353, 21.691], [3.231, 2.028, 12.631], [4.074, 10.242, 17.263], [8.64, 5.47, 18.336], [4.249, 7.458, 18.007], [9.349, 1.858, 21.569], [2.436, 0.076, 14.36], [0.17, 0.408, 22.179], [9.695, 0.846, 17.42], [8.355, 2.06, 17.984], [6.792, 0.173, 20.726], [2.781, 6.252, 14.468], [1.267, 10.263, 18.784], [2.841, 7.406, 22.088], [1.651, 0.277, 20.659], [5.337, 0.82, 14.739], [1.258, 6.884, 20.88], [5.762, 8.827, 20.459], [6.188, 8.61, 16.005], [10.424, 5.171, 20.094], [0.8, 8.852, 20.995], [6.546, 2.08, 16.928], [8.172, 8.842, 18.465], [8.234, 5.254, 15.143], [6.407, 6.484, 10.506], [1.368, 8.706, 12.183], [6.892, 8.824, 10.36], [1.289, 6.167, 11.467], [8.138, 3.534, 14.637], [0.112, 10.138, 17.733], [3.418, 2.709, 16.38], [9.69, 6.949, 12.111], [10.413, 6.613, 10.704], [6.942, 5.17, 16.543], [6.411, 4.957, 10.418], [8.02, 0.725, 14.18], [0.662, 7.243, 12.628], [9.782, 8.702, 17.616], [0.677, 10.042, 11.935]]}, "structure_after_r2SCAN": {"cell_angstrom": [10.5, 10.5, 28.0], "elements": "O O O Si O O Si Si O O O O O O Si O O Si Si O O O Si O O Si Si Si Si O O O Si Si O O O O O O O O O Si O Si O O O O O O Si Si Si O Si O Si O Si O O Si O Si Si O O O O O O O Hf Hf O O O Hf O O O Hf O Hf Hf O O O O Hf O Hf O O Hf O Hf O Hf O O Hf O Hf O O O O O O Hf O O O O Hf Hf Hf O O O O O Hf O Hf O O O Hf Hf Hf O O Hf O Hf O O O O O Ga Ga Be O Be O O Be O O Be O O O Be O Be", "tags": "01010100010011000111100111110000001010000111001100110011100000001111001121211112211112222111111121111222212212222111221122211112121121122122112111111111111111111", "positions_angstrom": [[1.491, 1.993, 8.823], [2.594, 4.76, 13.155], [9.067, 2.102, 5.317], [2.959, 8.54, 11.908], [9.126, 8.83, 7.475], [6.948, 10.384, 18.133], [10.117, 4.784, 8.199], [3.852, 3.66, 6.486], [1.049, 8.034, 7.542], [5.65, 8.112, 9.833], [8.272, 7.332, 5.475], [5.706, 0.946, 8.044], [7.145, 2.374, 9.541], [0.196, 10.182, 9.027], [5.2, 6.271, 7.101], [8.322, 10.027, 5.28], [3.523, 3.583, 8.046], [0.555, 1.062, 9.71], [1.067, 0.228, 15.139], [0.48, 3.675, 11.997], [8.314, 8.649, 13.521], [2.605, 4.09, 5.574], [10.39, 8.672, 8.478], [1.478, 0.633, 11.056], [7.606, 6.195, 13.636], [6.904, 3.474, 10.736], [8.957, 10.138, 13.509], [9.813, 3.475, 10.914], [1.323, 4.971, 5.948], [8.034, 4.657, 5.671], [4.728, 7.453, 6.095], [4.507, 6.543, 8.548], [7.152, 0.854, 8.795], [3.943, 8.838, 6.391], [2.501, 4.008, 10.419], [4.949, 4.838, 6.396], [10.06, 4.744, 9.816], [9.481, 3.463, 7.495], [6.614, 1.457, 5.598], [8.233, 0.871, 7.576], [0.058, 4.29, 5.209], [7.35, 10.161, 9.83], [1.031, 1.828, 15.421], [4.166, 7.972, 9.191], [1.112, 4.947, 7.577], [1.286, 8.006, 5.929], [9.87, 2.028, 10.198], [3.682, 1.682, 10.052], [4.82, 10.1, 5.964], [6.773, 6.34, 7.362], [8.367, 3.716, 11.492], [10.163, 7.669, 9.67], [9.26, 3.594, 5.878], [5.319, 1.043, 6.454], [2.825, 2.867, 9.303], [3.137, 7.92, 10.414], [3.117, 0.992, 11.408], [9.29, 6.03, 7.56], [9.034, 8.709, 5.85], [0.013, 8.662, 5.201], [8.076, 6.075, 6.478], [2.578, 8.879, 5.541], [1.52, 6.485, 5.452], [8.101, 0.973, 5.954], [3.447, 7.601, 13.12], [1.796, 4.637, 11.755], [8.199, 7.291, 12.643], [9.739, -0.05, 12.16], [3.565, 8.89, 7.97], [4.25, 2.17, 6.058], [3.682, 10.018, 11.773], [6.128, 2.722, 11.946], [6.726, 5.532, 21.973], [2.001, 7.402, 16.357], [4.014, 5.77, 22.073], [5.716, 10.536, 16.447], [1.217, 9.746, 16.427], [3.156, 9.63, 19.923], [1.871, 4.111, 18.544], [4.13, 1.867, 22.112], [8.038, 0.418, 22.115], [10.191, 9.915, 14.646], [4.23, 5.929, 15.68], [2.686, 9.076, 18.012], [7.324, 4.06, 18.828], [6.795, 7.46, 21.287], [1.232, 3.726, 20.504], [5.092, 7.482, 22.506], [10.312, 3.65, 22.092], [9.358, 6.26, 16.256], [7.32, 7.274, 17.999], [1.089, 3.314, 16.851], [7.283, 7.543, 11.306], [5.686, 7.02, 16.77], [8.063, 1.578, 19.762], [0.776, 7.073, 14.102], [9.388, 9.24, 21.908], [5.045, 3.376, 14.465], [2.846, 5.842, 17.65], [1.824, 7.128, 18.897], [5.21, 3.766, 16.425], [7.854, 8.218, 22.68], [8.141, 6.342, 20.142], [9.004, 5.269, 21.667], [5.521, 2.116, 20.68], [3.452, 1.855, 14.525], [2.544, 2.276, 21.031], [4.724, 5.557, 20.258], [1.669, 4.936, 16.023], [2.16, 5.182, 21.51], [2.808, 0.159, 22.272], [8.313, 9.173, 20.198], [6.216, 4.038, 20.525], [9.593, 3.752, 17.463], [4.552, 4.835, 17.913], [0.176, 2.043, 19.979], [10.087, 6.929, 22.153], [4.003, 9.096, 21.742], [0.12, 7.86, 15.852], [6.686, 2.339, 13.786], [4.461, 3.817, 22.587], [5.322, 0.177, 22.233], [7.849, 3.457, 21.571], [3.17, 2.065, 12.574], [3.963, 10.341, 17.173], [8.527, 5.545, 18.238], [4.153, 7.549, 17.883], [9.215, 1.961, 21.45], [2.37, 0.093, 14.231], [0.036, 0.512, 22.06], [9.611, 0.944, 17.272], [8.263, 2.148, 17.858], [6.658, 0.277, 20.607], [2.683, 6.278, 14.432], [1.146, 10.361, 18.66], [2.707, 7.51, 21.968], [1.517, 0.38, 20.539], [5.193, 0.876, 14.651], [1.124, 6.987, 20.761], [5.628, 8.931, 20.339], [6.083, 8.69, 15.887], [10.288, 5.271, 19.963], [0.666, 8.956, 20.876], [6.45, 2.141, 16.803], [8.074, 8.935, 18.35], [8.165, 5.251, 15.072], [6.4, 6.51, 10.459], [1.326, 8.698, 12.107], [6.883, 8.84, 10.346], [1.263, 6.147, 11.431], [8.004, 3.517, 14.608], [0.016, 10.223, 17.592], [3.326, 2.809, 16.346], [9.648, 6.906, 12.049], [10.388, 6.573, 10.657], [6.856, 5.249, 16.446], [6.416, 4.99, 10.353], [7.881, 0.704, 13.984], [0.617, 7.243, 12.549], [9.68, 8.795, 17.492], [0.621, 10.018, 11.863]]}, "run_times": ["melt and quench of 2 cells with the learned potential PET-MAD, 64 runs (161 atoms): 1,880 to 5,848 s each on 4 vCPUs (AMD EPYC, Intel Xeon).", "r²SCAN relaxation, 127 runs (161 atoms): 128 to 845 s each on 16 vCPUs (AMD EPYC, Intel Xeon).", "HSE06 single point, 4 runs (161 atoms): 317 to 617 s each on 16 vCPUs (AMD EPYC)."]}